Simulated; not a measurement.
{"formula": "WOF3", "space_group": "C2/m", "property": "effective masses", "method": {"name": "r²SCAN+U+rVV10 without spin–orbit coupling or phonons, as the bare bands' conductivity masses, averaged over each edge's carriers at 300 K", "program": "The DFT code and BoltzTraP2 26.3.1", "known_error": "We have no test on magnets, whose masses depend strongly on the functional and the U."}, "notes": ["A carrier's mass is the harmonic mean over directions.", "The distance to the next band is the least at one k-point, among the states within 0.1 eV of the edge.", "The masses are averaged over magnetic domains.", "Spin–orbit coupling on its heavy atoms can change the masses markedly.", "The moments are held in their order, which a real crystal may have lost at 300 K. Another order, even of nearly the same energy, can halve or double a heavy mass.", "Values are capped at 50 mₑ. A heavier mass is only rough, and the interpolation's noise can make it far too light.", "These masses can depend strongly on the U, and with the same U two codes differed by a quarter in one of our tests. Real carriers in such a crystal may hop as small polarons, which are left out.", "The remaining notes are on the crystal's structure and ground state.", "The magnetic orders were compared without spin–orbit coupling, which is strong on W, and can change which is lowest.", "r²SCAN+U+rVV10 can choose the wrong magnetic order, or give one to a crystal that really has none.", "A U can give moments to a compound with one d electron that really has none, as it does the metal SrVO₃, and VO₂, whose ions really pair."], "caution": "The crystal's structure or ground state is in some doubt; see the notes after the results.", "structure": {"cell": {"a": 5.527, "b": 8.126, "c": 5.509, "beta": 90.17}, "sites": [["W", "4i", 0.2228, 0, 0.2491], ["O", "2a", 0, 0, 0], ["O", "2c", 0, 0, 0.5], ["F", "2b", 0, 0.5, 0], ["F", "2d", 0, 0.5, 0.5], ["F", "8j", 0.2185, 0.2732, 0.756]], "relaxed_in": "r²SCAN+U+rVV10 (U = 3 eV on W)", "starting_structure": "a guess, made by putting other elements into another crystal's structure, and relaxing or resizing it with learned potentials"}, "values": {"electron_mass_mₑ": 0.55, "electron_masses_by_direction_mₑ": {"at 19° from [101]": 0.21, "at 19° from [10−1]": 1.2, "along b": "over 50"}, "electron_mass_within_layers_mₑ": 0.36, "electron_density_of_states_mass_mₑ": 2.7, "effective_density_of_conduction_states_at_300_K_per_cm3": 1.1e+20, "distance_to_the_next_conduction_band_of_its_spin_eV": 0.36, "hole_mass_mₑ": 2.8, "hole_masses_by_direction_mₑ": {"along [101]": 0.99, "along b": 18, "along [10−1]": "over 50"}, "hole_mass_within_layers_mₑ": 1.9, "hole_density_of_states_mass_mₑ": 7.1, "effective_density_of_valence_states_at_300_K_per_cm3": 4.7e+20, "distance_to_the_next_valence_band_of_its_spin_eV": 0.18}, "ground_state": {"method": "r²SCAN+U+rVV10", "program": "dft", "energy_above_hull_meV_per_atom": 0, "magnetic_order": "antiferromagnetic"}, "notes_on_the_results": {"notes": ["Electrons: 0.21 mₑ at 19° from [101], 1.18 at 19° from [10−1] and 1600 along b, with a harmonic mean of 0.55. Within the layers the mass runs from 0.21 mₑ at 19° from [101] to 1.18 at 19° from [10−1], with a harmonic mean of 0.36. Their density-of-states mass, with all bands and valleys, is 2.69 mₑ. At the edge's own wavevector, the next band of its spin lies 0.46 eV higher. Among the states within 0.1 eV of the edge, that vertical distance falls to about 0.36 eV.", "Holes: 0.99 mₑ along [101], 18.5 along b and 75 along [10−1], with a harmonic mean of 2.77. Within the layers the mass runs from 0.99 mₑ along [101] to 75 along [10−1], with a harmonic mean of 1.95, or 1.93 with the heavier counted as 50. Their density-of-states mass, with all bands and valleys, is 7.06 mₑ. At the edge's own wavevector, the next band of its spin lies 0.30 eV lower. Among the states within 0.1 eV of the edge, that vertical distance falls to about 0.18 eV.", "The magnetic cell is twice as large as the crystal's primitive cell. That folds the bands, so the next band can be the same one, brought from another wavevector.", "The remaining notes are on the crystal's structure and ground state.", "The crystal's structure is within 0.1 Å of space group Cmcm.", "The crystal's relaxation began in space group Cmcm with 10 atoms in the primitive cell, and didn't keep that symmetry.", "The gap in r²SCAN+U+rVV10 may be too narrow, but a U on Mo or W can also open a gap in a crystal that is really a metal."]}, "run_times": {"this_property": ["r²SCAN+U+rVV10 single point with band energies, 5 runs (20 atoms, 168 k-points, spin-polarised): from 18 s (bands at 121 k-points) to 85 s (bands at 320 k-points) on 16 vCPUs, summing to 4.2 min.", "BoltzTraP2, band interpolation and Boltzmann transport (20 atoms, 8 bands, 643 irreducible k-points): 9 s on 4 vCPUs (AMD EPYC).", "Together these used 68 vCPU-minutes."]}}